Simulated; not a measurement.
{"step": "Al(CH3CH(CH2)CH3)3* + CuCl* → Al(CH3CH(CH2)CH3)3Cl* + Cu*", "abbreviations": {"CH3CH(CH2)CH3": "isobutyl, C4H9"}, "face": "η₂-CuAl(001)", "about": "Part of a network of reactions for the thermal atomic layer deposition of CuAl on itself. The slab was cut from the crystal at rev-vdW-DF2's lattice (a = 12.064, b = 4.085, c = 6.914 Å), and is 11.3 Å thick, with its lowest 70% of atoms held and Al and Cu outermost. That cell is monoclinic, with β = 124.9°. In rev-vdW-DF2 it had the lowest surface energy of 43 endings of 6 low-index faces that aren't polar, each in its smallest cell, at chemical potentials midway between those of the film's equilibria with its two neighbouring solids. In rev-vdW-DF2's tests of this slab with Cl, CO and an adatom, a finer k-mesh than the energies' moved an energy of adsorption by up to 0.02 eV (1.6%), a wider cell (where the site was the same) by 0.01 eV (1.1%), and more held layers by 0.05 eV (3.6%), where the percentages are of those energies' mean size. The film is taken to be this form of the crystal, though it may grow in another, or be amorphous.", "method": "Plane-wave PAW DFT in our DFT code. rev-vdW-DF2 made the structures and vibrations, from starts that learned potentials proposed, and r²SCAN+rVV10, optB88-vdW and RPBE are single points on those structures. optB88-vdW is close kin to rev-vdW-DF2, so their agreement shows little, and RPBE has no dispersion, so it binds large fragments too weakly. A star marks what is adsorbed. Each fragment is alone in its cell on a clean face, where a film that grows is crowded and rough. Energies are electronic, with no zero-point energy unless they say so. The slab is Al72Cu66, with its lowest 96 atoms held, in a cell of 1.48 nm² by 30 Å, with a dipole correction. Its k-mesh is 2×2 shifted for structures and 3×3 shifted for energies, which are extrapolated from a Gaussian smearing of 0.2 eV. Each energy had a search for lower electronic states. rev-vdW-DF2's also tested for a magnet, and the other methods have spin only where it found one. Wavenumbers are with the slab held still, so by the reduced mass the stretch of a bond to one of its atoms is too low, by up to about half where that atom is much the lighter. Reactants and products are each at their lowest found, and apart, from runs that aren't among those timed here. For a metal complex that any cycle doses, a whole silane, H2, O2, O3 and N2O, that is only among the forms in which it lands from the gas. Atoms count as bonded within 1.22 times the sum of their covalent radii plus 0.1 Å, and hollows of different stacking aren't told apart.", "search": "The learned potential PET-MAD began 36 scans and 80 guesses with the bonds half made, and refined the lowest. Another learned potential climbed from 32 copies of the lowest tops. DFT tried 1 of the lowest paths, and a lower one may exist. Moves between sites and conformers are taken to be faster than the step. One calculator jumped between all these structures, which is the likely cause of any warning on its trajectory's energy.", "known_errors": ["Against 15 barriers of small molecules on Ru, Rh, Ir and NiAl, derived from measurements (three are those of functionals that match molecular beams, one of them RPBE), the mean absolute error was 0.41 eV (46% of the mean size) in rev-vdW-DF2, 0.50 (55%) in r²SCAN+rVV10, 0.35 (39%) in optB88-vdW and 0.16 (18%) in RPBE. On average rev-vdW-DF2 put the 7 from the gas 0.56 eV (77%) too low, the 5 splittings on the surface 0.29 eV (31%) too low and the 3 recombinations 0.28 eV (22%) too high. In rev-vdW-DF2, 29 differences between them of over 0.2 eV (0.87 on average) were 58% off, and 86% had the right sign. So rev-vdW-DF2 missed our pass mark (0.2 eV and 25%, with differences under 50% off and 85% right in sign). RPBE met it. Trends between faces are barely tested. No measured case had a halogen, a precursor or a large ligand, or was on Mo or a silicide.", "In all 26 whole reactions that were checked against tabulated enthalpies (of metal halides, carbonyls and RuO₄), all four methods put the way from the gaseous precursor to the film too far uphill, by a mean 1.6 to 1.9 eV a molecule (47% to 57% of the mean size). Their spread doesn't show this error, and how it's shared among the steps is unknown.", "A random 162 steps were searched again on PET-MAD alone, about three times as hard and from another seed. In rev-vdW-DF2 its top was over 0.1 eV lower (about 14% of a typical barrier) in 24, and that much higher in 11. Only 10 of the lower ones were converged saddles that lead to the products, and those were at most 0.5 eV lower.", "As a test of the program alone, VASP made r²SCAN+rVV10 single points on the same structures for 1099 steps of smaller fragments without spin. Its barriers differed from our DFT code's by a mean 0.004 eV (0.6% of their mean size), and by at most 0.03."], "outcome": "On the lowest proposed path DFT couldn't converge this step's saddle, so the barrier is only an estimate, which may be too high or too low. The top is no stationary point: DFT relaxed it with its reacting coordinates held where PET-MAD's path was highest, and with springs on any other bond within the adsorbate that was about to part. Its distances from the slab were held too, as a first relaxation slid away from that point or was otherwise unsound. ", "reaction_energy_eV": {"rev-vdW-DF2": 0.31, "r²SCAN+rVV10": 0.49, "optB88-vdW": 0.21, "RPBE": 0.26, "range": "0.28 eV, 88% of their mean size (0.28 eV without RPBE)", "signs": "agree"}, "in_rev-vdW-DF2": {"apart": {"Al(CH3CH(CH2)CH3)3*": "Al to 1 Al and 1 Cu; C to 1 Al", "CuCl*": "Cu to 3 Al and 2 Cu; Cl to 1 Al", "Al(CH3CH(CH2)CH3)3Cl*": "C to 1 Al; Cl to 1 Al", "Cu*": "Cu to 3 Al and 2 Cu"}, "at_the_top": {"bonds_to_the_slab_Å": {"Al1–Al(s)": [2.67, 2.9], "Al1–Cu(s)": [2.73], "C15–Al(s)": [2.16], "Cu41–Al(s)": [2.3, 2.44, 2.87], "Cu41–Cu(s)": [2.37, 2.65], "Cl42–Al(s)": [2.35]}, "own_bonds_Å": {"Al1–C2": 2.07, "C2–C5": 1.53, "C5–C7": 1.53, "C5–C11": 1.53, "Al1–C15": 2.3, "C15–C18": 1.54, "C18–C20": 1.52, "C18–C24": 1.53, "Al1–C28": 1.99, "C28–C31": 1.53, "C31–C33": 1.53, "C31–C37": 1.53, "H32–Cu41": 1.84}, "bader_charge_e": -1.75, "bader_charges_e": {"Al1": 1.85, "C2": -0.61, "C5": 0.08, "C7": 0.01, "C11": 0.02, "C15": -0.81, "C18": 0.08, "C20": 0.01, "C24": 0.02, "C28": -0.64, "C31": 0.09, "C33": 0.01, "C37": 0.03, "Cu41": -0.51, "Cl42": -0.76}, "work_function_eV": {"clean": 4.1, "with_it": 3.84}, "d_band_centre_of_the_bonded_atoms_when_clean_eV": -3.68, "largest_move_of_a_slab_atom_Å": 0.41, "wavenumbers_cm-1": "20 24 45 49 51 61 68 72 78 88 92 96 101 114 120 148 164 165 170 175 183 202 211 218 228 240 244 253 255 287 294 307 339 361 377 393 404 417 437 519 550 566 582 626 673 801 806 808 877 881 886 928 933 936 942 946 949 970 988 997 1043 1049 1060 1118 1133 1142 1146 1154 1160 1169 1199 1211 1221 1225 1238 1248 1252 1265 1337 1342 1347 1351 1361 1365 1371 1382 1391 1422 1425 1426 1429 1430 1432 1442 1442 1446 1450 1450 1452 2586 2590 2677 2803 2859 2886 2903 2906 2908 2914 2918 2925 2929 2934 2968 2973 2983 2983 2984 2987 2988 2990 2992 3006 3010 3029 3037"}}, "notes": ["Whatever has over nine atoms other than H is in a wider cell than the rest. Each energy is taken against its own cell's clean slab."], "doubts": ["Some of these results are doubtful; see the notes after them."], "notes_on_the_results": {"doubts": ["Al(CH3CH(CH2)CH3)3* has a pose 0.20 eV lower in rev-vdW-DF2 that counts as broken, though its Al–C distance is only 2.77 Å, so its energy depends on where a bond is taken to end."]}, "run_times": ["a search for a fragment's poses with the learned potential PET-MAD (178 atoms): 4,471 s on 16 vCPUs (Intel Xeon).", "a search for a step's saddles with the learned potential PET-MAD (180 atoms): 6,564 s on 16 vCPUs (AMD EPYC).", "rev-vdW-DF2 search for a saddle and its ends in our DFT code, with the learned potential PET-MAD choosing the steps, 2 runs (180 atoms): 1,478 to 2,296 s each on 16 vCPUs (AMD EPYC, Intel Xeon).", "rev-vdW-DF2 relaxation of a slab in our DFT code (138 atoms): 83 s on 16 vCPUs (AMD EPYC).", "rev-vdW-DF2 single point on a slab in our DFT code, with a search for lower electronic states, 3 runs (138 to 180 atoms): 58 to 1,268 s each on 16 vCPUs (AMD EPYC, Intel Xeon).", "r²SCAN+rVV10 single point on a slab in our DFT code, with a search for lower electronic states, 2 runs (138 to 180 atoms): 311 to 1,108 s each on 16 vCPUs (AMD EPYC, Intel Xeon).", "optB88-vdW single point on a slab in our DFT code, with a search for lower electronic states, 2 runs (138 to 180 atoms): 238 to 375 s each on 16 vCPUs (Intel Xeon).", "RPBE single point on a slab in our DFT code, with a search for lower electronic states, 2 runs (138 to 180 atoms): 166 to 259 s each on 16 vCPUs (Intel Xeon).", "searches for saddles and their ends with a learned potential, and not DFT (180 atoms): 20 s on one shared H100.", "rev-vdW-DF2 relaxation of a held top in our DFT code, with the learned potential PET-MAD choosing the steps (180 atoms): 128 s on 16 vCPUs (AMD EPYC).", "rev-vdW-DF2 force constants of an adsorbate by finite differences in our DFT code, 7 runs (180 atoms): 1,374 to 4,487 s each on 16 vCPUs (AMD EPYC, Intel Xeon)."]}